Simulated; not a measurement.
{"formula": "Cs2NaAgF6", "space_group": "Fm-3m", "property": "lattice thermal conductivity", "of": {"temperature_K": 300}, "method": {"name": "the phonons' Boltzmann equation with three-phonon, four-phonon and isotope scattering but none by spins, and wave-like tunnelling between branches, on forces from r²SCAN", "program": "The DFT code, phono3py 4.13 and FourPhonon 1.3, with our own scripts for the force constants", "known_error": "In our test of r²SCAN near 300 K on 7 crystals with such strongly damped phonons, it was typically a factor of 1.4 from the measured value, and mostly too low. None of those was a metal or a magnet, or held hydrogen."}, "notes": ["The crystal is taken as perfectly ordered, and any mixing of its elements on one kind of site, as in a solid solution, would usually lower the conductivity, and greatly if their masses differ widely.", "The conductivity is a mean over directions, for the perfect lattice as it is at 0 K, whether or not that survives to this temperature.", "The force constants were fitted to the forces in 26 randomly displaced supercells, with Born charges found by perturbation theory with PBEsol+U, on the crystal as relaxed in that, with a U of 5 eV on Ag.", "The strongest bonds set the cubic forces' share, which says little of a loosely held atom.", "The carriers' medians are weighted by the heat that each mode carries, and that of the free path needn't be the product of the other two. These medians follow whichever modes still carry the heat, so more scattering can raise them.", "Branches are counted from the lowest at each wavevector.", "The phonons' mesh has 729 wavevectors, and a listed mode's share of the heat is that of all its equivalent wavevectors together. The modes nearest Γ also stand for the longer waves that the mesh misses, so their shares, and those of the lowest frequencies, depend on the mesh.", "Tunnelling between branches is in the conductivity, and is left out of the shares of the heat and of the medians.", "The heat capacity and the diffusivity too are the vibrations' alone.", "Wavevectors q are in the reciprocal axes of the conventional cell.", "The remaining notes are on the crystal's structure and ground state.", "r²SCAN can choose the wrong magnetic order, or give one to a crystal that really has none."], "caution": "Some of these results are doubtful; see the notes after them.", "structure": {"cell": {"a": 8.846}, "sites": [["Cs", "8c", 0.25, 0.25, 0.25], ["Na", "4a", 0, 0, 0], ["Ag", "4b", 0.5, 0.5, 0.5], ["F", "24e", 0.2635, 0, 0]], "relaxed_in": "r²SCAN", "starting_structure": "a calculated one from the Open Quantum Materials Database"}, "values": {"conductivity_W_per_m_K": 1.4, "isotopically_pure_conductivity_W_per_m_K": 1.4, "conductivity_in_100_nm_grains_W_per_m_K": 1.1, "frequency_below_which_heat_is_carried_in_100_nm_grains_cm-1": {"50%": 42, "90%": 98}, "percent_of_heat_by_the_lowest_three_branches_in_100_nm_grains": 83, "lattice_thermal_diffusivity_mm2_per_s": 0.66, "isochoric_heat_capacity_MJ_per_m3_K": 2.19, "heat_carriers": {"median_free_path_nm": 20, "median_speed_km_per_s": 2.0, "median_lifetime_ps": 9.1, "percent_of_heat_capacity_that_carries_half_the_heat": 0.67}, "frequency_below_which_heat_is_carried_cm-1": {"50%": 36, "90%": 82}, "percent_of_heat_by_frequency_cm-1": {"0 to 20": 16, "20 to 40": 40, "40 to 60": 25, "60 to 80": 8, "80 to 100": 3, "100 to 120": 2, "120 to 140": 1, "over 140": 5}, "percent_of_heat_by_branch": {"1": 26, "2": 29, "3": 32, "4": 1, "5": 1, "6": 2, "7 to 30": 10}, "modes_that_carry_the_most_heat": [{"branch": 3, "at": "q = (1/9, 1/9, 1/9)", "equivalent_wavevectors": 8, "frequency_cm-1": 27, "speed_km_per_s": 3.6, "lifetime_ps": 23, "percent_of_heat": 11.2}, {"branch": 3, "at": "q = (2/9, 0, 0)", "equivalent_wavevectors": 6, "frequency_cm-1": 30, "speed_km_per_s": 3.5, "lifetime_ps": 17, "percent_of_heat": 5.4}, {"branch": 2, "at": "q = (2/9, 0, 0)", "equivalent_wavevectors": 6, "frequency_cm-1": 18, "speed_km_per_s": 2.1, "lifetime_ps": 44, "percent_of_heat": 4.9}, {"branch": 1, "at": "q = (2/9, 0, 0)", "equivalent_wavevectors": 6, "frequency_cm-1": 18, "speed_km_per_s": 2.1, "lifetime_ps": 44, "percent_of_heat": 4.9}, {"branch": 3, "at": "q = (2/9, 2/9, 0)", "equivalent_wavevectors": 12, "frequency_cm-1": 43, "speed_km_per_s": 3.3, "lifetime_ps": 9.1, "percent_of_heat": 4.2}, {"branch": 3, "at": "q = (1/3, 1/9, 1/9)", "equivalent_wavevectors": 24, "frequency_cm-1": 49, "speed_km_per_s": 3.0, "lifetime_ps": 5.6, "percent_of_heat": 4.2}, {"branch": 2, "at": "q = (1/3, 1/9, 1/9)", "equivalent_wavevectors": 24, "frequency_cm-1": 29, "speed_km_per_s": 2.0, "lifetime_ps": 13, "percent_of_heat": 4.0}, {"branch": 1, "at": "q = (1/3, 1/9, 1/9)", "equivalent_wavevectors": 24, "frequency_cm-1": 29, "speed_km_per_s": 2.0, "lifetime_ps": 12, "percent_of_heat": 3.7}], "heat_capacity_weighted_anharmonic_linewidth_percent_of_frequency": 5.9, "cubic_forces_at_classical_thermal_displacements_percent_of_harmonic": 29, "four_phonon_percent_of_heat_carrying_phonons_scattering": 12, "tunnelling_percent_of_conductivity": 11}, "ground_state": {"method": "r²SCAN", "program": "dft", "energy_above_hull_meV_per_atom": 0, "magnetic_order": "antiferromagnetic"}, "notes_on_the_results": {"notes": ["The forces are those of the antiferromagnetic state that was calculated, at 0 K. Its spins then have less symmetry than the crystal, so the fit averages the force constants over their domains, and misses the harmonic forces by 0.8%. Heat that the spins carry is left out, and so is their scattering of phonons. That scattering would lower the lattice's part, above all where the spins are disordered. In our test at 300 K, MnF₂, MnO and MnTe, and NiO and Fe₂O₃ with a U, came out at 0.7 to 1.4 times their measured conductivities, but Cr₂O₃ at 3.4 times.", "The conductivity would be 13% higher without four-phonon scattering, and unchanged in the relaxation-time approximation.", "Our own correction for the longest sound waves, which phono3py's mesh samples poorly, gives 15% of the conductivity.", "The grains' walls are taken to scatter every phonon. The conductivity in grains includes 0.17 W/(m K) of tunnelling, which was calculated again with the walls' scattering added to the modes' widths.", "Tunnelling isn't calculated again for the mean values without four-phonon scattering and with one isotope of each element, but is held at 0.17 W/(m K).", "By the fitted force constants, the lowest optical mode at Γ is 75 cm⁻¹, with 99% of its kinetic energy on Cs; and the lowest mode of the waves that double the cell, at L, is 53 cm⁻¹, moving the atoms mostly across the wavevector, with 67% of its kinetic energy on Cs, 17% on Ag and 16% on F. A mode can be low because its atoms are heavy, so these shares needn't show which atom is held most loosely.", "At 300 K its phonons are strongly damped. Heat then also shifts their frequencies, which is left out, and can change the value by a third or more.", "A separate calculation of its harmonic spectrum, by frozen waves, found no imaginary mode at its own wavevectors.", "The remaining notes are on the crystal's structure and ground state.", "Without a U, the gap in r²SCAN of a compound with moments on an open d shell can be several times too narrow."]}, "run_times": {"this_property": ["Drawing of randomly displaced supercells: 1 s on 4 vCPUs (AMD EPYC).", "r²SCAN single point, 30 runs (spin-polarised): from 13 s (80 atoms, 4 k-points) to 5.2 min (100 atoms, 6 k-points) on 16 vCPUs, summing to 31 min.", "PBEsol+U single point, 2 runs (20 atoms, spin-polarised): 16 s (36 k-points) and 25 s (108 k-points) on 4 vCPUs (Intel Xeon).", "PBEsol+U relaxation (20 atoms, 36 k-points, spin-polarised, 5 steps): 22 s on 16 vCPUs (Intel Xeon).", "PBEsol+U single point with band energies, 2 runs (20 atoms, 108 k-points, spin-polarised): 12 s (bands at 12 k-points) and 23 s (bands at 44 k-points) on 16 vCPUs (Intel Xeon).", "PBEsol+U DFPT permittivity and Born charges with their ground state (20 atoms, 64 k-points, further k-points of its own for the field's response, spin-polarised): 34 s on 16 vCPUs (Intel Xeon).", "phono3py and FourPhonon, phonon Boltzmann transport with three-phonon scattering and randomly sampled four-phonon processes, after a fit of force constants to given forces (10 atoms, 729 three-phonon q-points): 43 s on 16 vCPUs (Intel Xeon).", "Together these used 8.8 vCPU-hours."]}}